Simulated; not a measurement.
{"formula": "LaMo2O6", "space_group": "P2_1", "property": "band gap", "method": {"name": "HSE06, without phonons or spin–orbit coupling", "program": "dft", "known_error": "In our one test on a magnet of a 4d or 5d metal HSE06's gap was about 2 eV wider than the measured one, and in 44 magnetic insulators of 3d metals it missed by 0.7 eV on average."}, "notes": ["Those differ slightly, which adds to the error of any difference between the runs, and can by itself fail a check.", "Whether the gap is direct is judged in the zone of the magnetic cell, which is twice as large as the crystal's primitive cell and folds its bands.", "An atomic sphere holds only a third to three quarters of a 4d or 5d ion's spin.", "The remaining notes are on the crystal's structure and ground state.", "The gap in r²SCAN+U may be too narrow, but a U on Mo or W can also open a gap in a crystal that is really a metal.", "r²SCAN+U can choose the wrong magnetic order, or give one to a crystal that really has none.", "With a U, an order of the d orbitals can distort a crystal far more than it really does."], "caution": "Some of these results are doubtful; see the notes after them.", "values": {"band_gap_eV": 1.78, "gap_type": "indirect", "least_direct_gap_eV": 1.83, "sizes_of_the_largest_moments_within_atomic_spheres_μB": {"Mo": 1.02}}, "structure": {"cell": {"a": 5.104, "b": 9.435, "c": 5.221, "beta": 91.21}, "sites": [["La", "2a", 0.0082, 0, 0.2521], ["Mo", "2a", 0.4919, 0.3441, 0.2457], ["Mo", "2a", 0.4941, 0.6677, 0.254], ["O", "2a", 0.2774, 0.32, 0.9374], ["O", "2a", 0.283, 0.0019, 0.8629], ["O", "2a", 0.2833, 0.5149, 0.3884], ["O", "2a", 0.2835, 0.1922, 0.4489], ["O", "2a", 0.295, 0.8241, 0.419], ["O", "2a", 0.3056, 0.6807, 0.9415]], "relaxed_in": "r²SCAN+U (U = 2.7 eV on Mo)", "starting_structure": "a calculated one from the Alexandria database"}, "ground_state": {"method": "r²SCAN+U", "program": "dft", "energy_above_hull_meV_per_atom": 71, "band_gap_eV": 1.54, "magnetic_order": "antiferromagnetic"}, "notes_on_the_results": {"notes": ["HSE06 can hold up moments and open a false gap in a compound of a 4d or 5d metal that is really a metal, as many ruthenates and molybdates are.", "The remaining notes are on the crystal's structure and ground state.", "The crystal's relaxation began in space group P-31m with 9 atoms in the primitive cell, and didn't keep that symmetry.", "Against the structure on which the magnetic orders were first compared, the lowest one's relaxation shifts atoms by up to 0.11 Å.", "A U works against bonds between atoms of Mo or W, and favours moments in their place: in our tests with r²SCAN, it removed the pairs of MoO₂'s measured structure, and took the real La₂Mo₂O₇ from 9 to 67 meV per atom above the hull. Here such atoms have moments and lie near enough to bond, so those moments, the structure and any gap may be false, and the crystal may seem more stable than it is."]}, "run_times": {"this_property": ["HSE06 single point with band energies (36 atoms, 16 k-points, bands at 7 k-points, spin-polarised): 4.8 min on 16 vCPUs (AMD EPYC).", "PBEsol+U single point, 2 runs (36 atoms, 6 k-points, spin-polarised): 24 to 36 s each on 4 vCPUs (AMD EPYC).", "PBEsol+U search for the lowest filling of the orbitals (36 atoms, 6 k-points, spin-polarised, light settings): 4.1 min on 4 vCPUs (AMD EPYC).", "HSE06 single point with band energies (36 atoms, 16 k-points, bands at 7 k-points, spin-polarised): 12 min on 32 vCPUs (AMD EPYC).", "Together these used 8.0 vCPU-hours."]}}